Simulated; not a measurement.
{"formula": "NiTaO4", "space_group": "I4_1md", "property": "magnetic ordering temperature, exchange couplings and magnons", "method": {"name": "r²SCAN linear response, with a classical Monte Carlo", "program": "The DFT code and UppASD 6.0.2"}, "notes": ["The spins are turned slightly, with all the electrons free to relax, and the energy is mapped on E = −Σ J e·e over pairs of unit vectors, so a positive J favours parallel spins.", "The response leaves out the U with which the crystal was relaxed.", "The Curie–Weiss temperature is much rougher than an ordering temperature, and can have the wrong sign where couplings compete.", "A coupling's neighbours are the number of such pairs that an atom of its first site has, on average.", "With the same couplings, quantum spins S would have mean-field and Curie–Weiss temperatures (S + 1)/S times as large as these classical ones.", "The values leave out spin–orbit coupling.", "The remaining notes are on the crystal's structure and ground state.", "In our tests on oxides, the gap in r²SCAN with a U missed measured ones by 0.5 eV on average, and was about as often too wide as too narrow.", "r²SCAN+U can choose the wrong magnetic order, or give one to a crystal that really has none."], "structure": {"cell": {"a": 6.614, "c": 5.885}, "sites": [["Ni", "4a", 0, 0, 0], ["Ta", "4a", 0, 0, 0.4958], ["O", "8b", 0, 0.1905, 0.2457], ["O", "8b", 0, 0.1975, 0.7545]], "relaxed_in": "r²SCAN+U (U = 2.4 eV on Ni)", "starting_structure": "a calculated one from the Alexandria database"}, "values": {"curie_temperature_K": 298, "mean_field_temperature_K": 462, "curie_weiss_temperature_K": 462, "model_keeps_the_order": true, "magnon_bandwidth_meV": 475, "spin_wave_stiffness_meV_Å2": 505, "exchange_stiffness_pJ_per_m": 3.1, "mean_spins_with_what_they_induce_μB": {"Ni": 1.0}, "chief_couplings": [{"pair": "Ni–Ni", "distance_Å": 3.62, "neighbours": 4, "J_meV": 29.9}, {"pair": "Ni–Ni", "distance_Å": 5.52, "neighbours": 8, "J_meV": -0.9}, {"pair": "Ni–Ni", "distance_Å": 5.52, "neighbours": 4, "J_meV": 0.0}, {"pair": "Ni–Ni", "distance_Å": 6.61, "neighbours": 2, "J_meV": 3.1}, {"pair": "Ni–Ni", "distance_Å": 6.61, "neighbours": 2, "J_meV": -0.2}]}, "ground_state": {"method": "r²SCAN+U", "program": "dft", "energy_above_hull_meV_per_atom": 90, "magnetic_order": "ferromagnetic"}, "notes_on_the_results": {"notes": ["In this calculation it is an insulator.", "All of one atom's couplings add up to: Ni +119 meV. The model fades them out between 7 and 14 Å, and each sum is of the faded ones, though the chief couplings are given whole.", "In the model this order is stable against every small turn, so no spiral, canting or other order lies lower.", "The magnons are from linear spin-wave theory without anisotropy. Their stiffness is the geometric mean of three principal values that run from 270 to 690 meV Å².", "The response is on a k-mesh of 216 points, with a smearing of 0.05 eV.", "For Cr, Mn, Fe and Ni, r²SCAN's couplings are usually too strong (judging by Alaei et al., arXiv:2504.15764). Classical spins order too low, which partly hides that in the temperature."]}, "run_times": {"this_property": ["r²SCAN single point (12 atoms, 5×5×5 k-mesh, spin-polarised, light settings): 14 s on 4 vCPUs (AMD EPYC).", "r²SCAN single point with exchange couplings (12 atoms, 6×6×6 k-mesh, spin-polarised): 10 min on 4 vCPUs (Intel Xeon).", "UppASD, classical Heisenberg Monte Carlo temperature scan with the model's ground state and spin waves (2 spins and 176 couplings per cell, supercells of some thousands of spins): 2.0 min on 2 vCPUs (AMD EPYC).", "Together these used 46 vCPU-minutes."]}}